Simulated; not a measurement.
{"formula": "Ag3Sn2Ge3P6", "space_group": "I-43m", "property": "point defect", "of": {"defect": "O on P's site"}, "method": {"name": "HSE06 supercell at one k-point, with the atoms held where r²SCAN left them after a search in PBEsol, and corrected for its size", "program": "VASP 6.6.1, with our DFT code for the band gap and the permittivities, our DFT code for the step to the valence-band top, and pydefect 0.10.1 for the correction", "known_error": "Twenty donors' levels were 0.13 eV from measured ones on average, but the eight deeper than 0.1 eV were 0.3 off and the worst 1.2. Any check of this hybrid's levels against measurement, here or in the notes, used r²SCAN's step from the supercell's highest filled level to the valence-band top. None was repeated with the hybrid's own step, which is used here. That step is calculated in our DFT code, and is taken to be the same in VASP."}, "notes": ["Charges from +1 to −1 were calculated, in a supercell of 56 atoms whose images lie 10.5 Å apart. There, at one mean-value k-point, away from Γ, VASP relaxed eleven defect structures with PBEsol, and then, with r²SCAN, the best at each charge that the defect held. A relaxation stops, often at its first step in the second functional, once it is predicted to gain under 4 meV more in the first or 8 meV in the second, and that gain is counted. One that runs out of steps may have up to 50 meV left. The size correction (after Kumagai and Oba) uses a static permittivity of 19.5, from our DFT code's perturbation theory with r²SCAN. That functional gives this crystal a direct gap of only 0.35 eV, so the permittivity is a rough one, from a coarse k-mesh that avoids the points of high symmetry.", "Only the nearest neighbours are listed, so longer bonds may be left out."], "caution": "Some of these results are doubtful; see the notes after them.", "values": {"host_band_gap_eV": 0.5, "stable_charges": [1, 0, -1], "transition_levels": [{"charges": "+1/0", "above_valence_band_eV": 0.01, "below_conduction_band_eV": 0.49}, {"charges": "0/-1", "above_valence_band_eV": 0.02, "below_conduction_band_eV": 0.48, "kind": "shallow acceptor"}]}, "structure": {"cell": {"a": 10.541}, "sites": [["Ag", "12e", 0.1941, 0, 0], ["Sn", "8c", 0.2064, 0.2064, 0.2064], ["Ge", "12d", 0.25, 0.5, 0], ["P", "24g", 0.1253, 0.1253, 0.6341]], "relaxed_in": "r²SCAN", "starting_structure": "a measured one from the Crystallography Open Database"}, "ground_state": {"method": "r²SCAN", "program": "our DFT code", "energy_above_hull_meV_per_atom": 0, "magnetic_order": "none"}, "notes_on_the_results": {"notes": ["VASP then ran HSE06 on four of the defect's structures and on the perfect cell, with the atoms held. Those are the states that were stable in r²SCAN or might become so, and the hybrid hasn't tested any other charge. The valence-band top is the perfect cell's highest level, moved by HSE06's own step from its k-point to the true top, and the gap of 0.5 eV is HSE06's by our DFT code. These values leave out spin–orbit coupling, which hardly changes the ground state's gap. The step from the perfect cell's highest filled level to the valence-band top is 0.08 eV, by two HSE06 runs in our DFT code on r²SCAN's structures: the perfect supercell at its one k-point, and the crystal's own cell on a k-mesh. Having only one k-point shifts that level, usually downwards through the exact exchange, and counting the step from it cancels that error.", "As the Fermi level rises through the gap, the defect's charge goes from +1 to 0, then −1. (+1/0) lies 0.01 eV above the valence-band top and 0.49 eV below the conduction-band bottom. (0/−1) is shallow: no deeper state of its hole was found, and a hydrogen-like model with a calculated band mass of 0.64 free-electron masses binds it by roughly 0.023 eV.", "Counting from the valence-band top, the study from r²SCAN's energies, in the same gap, has (0/−1) shallow, about 0.023 eV from the valence-band top by a hydrogen-like model.", "At a charge of +1, it has 2 Ge at 1.90 Å and 1 Sn at 2.56 Å, where P had 2 Ge at 2.34 Å, 1 Ag at 2.60 Å and 1 Sn at 2.62 Å (of which 1 Ag is now 3.49 Å away), and lies 0.6 Å off the site. At a charge of −1, it has 1 Ge at 1.79 Å and 1 Sn at 2.18 Å, where P had 2 Ge at 2.34 Å, 1 Ag at 2.60 Å and 1 Sn at 2.62 Å (of which 1 Ag is now 2.85 Å away and 1 Ge is now 2.93 Å away), and lies 0.9 Å off the site.", "These further numbers aren't settled. Another state at a charge of 0 isn't counted, since some of the charge is in a band. If it is counted, then by HSE06's own states, at +1, 0 and −1, (0/−1) lies 0.00 eV inside the valence band. The energy of so spread a hole depends on the cell. At its one k-point, the perfect crystal's highest filled level lies 0.08 eV below the valence-band top, and the hole gains up to 0.11 eV by exchange with itself.", "A shallow level's depth isn't the hybrid's own, since the model takes its mass and permittivity from the study in r²SCAN. The level (+1/0) lies so near the valence-band top that the charge +1 may not be stable.", "The remaining notes are on the crystal's structure and ground state.", "The ground state's band edges weren't searched for again with spin–orbit coupling, so its gap with that may be too wide.", "In r²SCAN, a gap as narrow as this crystal's is often half the real one, or less."]}, "run_times": {"this_property": ["Our DFT code, r²SCAN single point (28 atoms, 3×3×3 k-mesh): 25 s on 4 vCPUs (AMD EPYC).", "Our DFT code, HSE06 single point with band energies (28 atoms, 3×3×3 k-mesh, bands at 4 k-points): 2.5 min on 32 vCPUs (AMD EPYC).", "Our DFT code, r²SCAN single point with band energies (28 atoms, 32 k-points, bands at 4 k-points): 43 s on 4 vCPUs (AMD EPYC).", "Our DFT code, r²SCAN DFPT permittivity and Born charges with their ground state (28 atoms, 3×3×3 k-mesh): 13 min on 16 vCPUs (AMD EPYC).", "Our DFT code, r²SCAN DFPT Γ-point phonons with their ground state (28 atoms, 3×3×3 k-mesh): 43 min on 16 vCPUs (AMD EPYC).", "pydefect, finite-size charge corrections, 12 runs: 2 to 3 s each on 4 vCPUs, summing to 27 s.", "Our DFT code, HSE06 single point of the perfect supercell for the step to the valence-band top (56 atoms, 1 k-point): 26 s on 16 vCPUs (Intel Xeon).", "Our DFT code, HSE06 single point with band edges for the step to the valence-band top (28 atoms, 64 k-points): 52 s on 16 vCPUs (Intel Xeon).", "Its runs, timed or not, include those on the perfect crystal, and the semilocal search for the defect's structures."]}}